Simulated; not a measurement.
{"formula": "Na2BaCd2Sn2", "space_group": "R-3m", "property": "Bader charges", "method": {"name": "r²SCAN, with Bader's analysis of the density", "program": "our DFT code", "known_error": "In our tests on over 100 crystals, our DFT code's and VASP's mean charges of an element differed by 0.01 e in the median, and by about 0.3 e at most, in perchlorates, where our DFT code's match a calculation with all the electrons."}, "notes": ["A Bader charge is not an oxidation state: in a salt it's usually smaller, and in an alloy it also counts how the atoms share the space.", "Our own script averages the atoms' charges, and gives any maximum of the density on a bond between two like atoms of a non-metal or metalloid to those atoms.", "Electrons between the atoms, as in an electride, count as an atom's unless the density has a maximum there.", "The values leave out spin–orbit coupling."], "values": {"mean_charges_e": {"Na": 0.78, "Ba": 1.29, "Cd": -0.27, "Sn": -1.16}, "mean_basin_volumes_Å3": {"Na": 11.1, "Ba": 30.6, "Cd": 32.9, "Sn": 45.9}}, "structure": {"cell": {"a": 4.963, "c": 29.575}, "sites": [["Na", "6c", 0, 0, 0.1387], ["Ba", "3a", 0, 0, 0], ["Cd", "6c", 0, 0, 0.4188], ["Sn", "6c", 0, 0, 0.2534]], "relaxed_in": "r²SCAN", "starting_structure": "a calculated one from the Alexandria database"}, "ground_state": {"method": "r²SCAN", "program": "our DFT code", "energy_above_hull_meV_per_atom": 0, "magnetic_order": "none"}, "run_times": {"this_property": ["Our DFT code, r²SCAN single point with Bader charges (7 atoms, 400 k-points): 25 s on 4 vCPUs (Intel Xeon)."]}}